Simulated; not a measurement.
{"formula": "Sr2O(SO4)", "space_group": "C2/m", "property": "relaxed structure and formation energy", "method": {"name": "r²SCAN", "program": "dft", "known_error": "On oxides and halides in our tests, it missed measured formation enthalpies by 0.07 eV per atom and volumes by 1% on average. Its competing phases and elements may have used any of our builds. Put on one zero, their energies agreed within 0.13 meV per atom in nine of ten, but about one magnetic run in fifty ended in another state."}, "notes": ["A learned potential took the relaxation's first steps, and DFT finished it. No distortion of lower symmetry was looked for, except any that an order of spins or orbitals brings, so the crystal may be unstable against one.", "The hull is built from a list of measured and predicted phases of these elements, in the same method. Most of those were relaxed by a learned potential and then loosely by DFT, which in a few left the potential's cell as it was.", "A label such as Sr1 counts that element's sites, in the structure's order.", "The formation energy is relative to fcc Sr (ferromagnetic in r²SCAN, unlike the real metal; the moments lower that metal by about 8 meV per Sr atom), orthorhombic S₈ and O₂ molecules.", "Our list of phases has no other structure of this formula, so none was compared.", "The gap in r²SCAN is typically 20 to 30% too narrow, by our tests."], "caution": "Some of these results are doubtful; see the notes after them.", "structure": {"cell": {"a": 13.262, "b": 5.665, "c": 7.158, "beta": 113.62}, "sites": [["Sr", "4i", 0.0098, 0, 0.2553], ["Sr", "4i", 0.3497, 0, 0.8869], ["S", "4i", 0.3257, 0, 0.3553], ["O", "4g", 0, 0.2486, 0], ["O", "4i", 0.2126, 0, 0.3468], ["O", "4i", 0.4055, 0, 0.5693], ["O", "8j", 0.1593, 0.2858, 0.7534]], "relaxed_in": "r²SCAN", "before_relaxation": {"source": "a calculated one from the Open Quantum Materials Database", "space_group": "C2/m", "cell": {"a": 13.444, "b": 5.587, "c": 7.073, "beta": 115.12}, "sites": [["Sr", "4i", 0.0155, 0, 0.2637], ["Sr", "4i", 0.3497, 0, 0.8908], ["S", "4i", 0.3286, 0, 0.3537], ["O", "4g", 0, 0.2488, 0], ["O", "4i", 0.214, 0, 0.3323], ["O", "4i", 0.4063, 0, 0.577], ["O", "8j", 0.1544, 0.2812, 0.7528]]}}, "values": {"formation_energy_eV_per_atom": -2.484, "energy_above_hull_meV_per_atom": 78, "cohesive_energy_eV_per_atom": 5.08, "band_gap_eV": 3.56, "gap_is_direct": false, "least_direct_gap_eV": 3.6, "density_g_per_cm3": 3.87, "volume_Å3_per_atom": 15.4, "magnetic_order": "none", "dimensions_of_bonding": 3, "is_polar": false, "nearest_neighbours_Å": {"S–O": 1.47, "Sr–O": 2.27}, "neighbours": {"Sr1": "7 O (5 at 2.27 to 2.75 and 2 at 3.12 Å) [2 more O at 3.69 Å]", "Sr2": "9 O (2 at 2.32 and 7 at 2.66 to 3.22 Å, the nearest two 76° apart) [1 more O at 3.55 Å]", "S": "4 O (1 at 1.47, 1 at 1.48 and 2 at 1.50 Å)", "O1": "4 Sr (2 at 2.27 and 2 at 2.32 Å)", "O2 and O3": "1 S at 1.47 to 1.48 Å and 3 Sr (1 at 2.50 to 2.66 and 2 at 3.12 to 3.22 Å)", "O4": "1 S at 1.50 Å and 3 Sr (1 at 2.75, 1 at 2.83 and 1 at 2.89 Å)"}, "shortest_distances_of_other_pairs_Å": {"Sr–S": 3.49, "Sr–Sr": 3.56}, "lowest_mixture_of_other_formulas": [{"formula": "SrSO4", "space_group": "P2_1/c", "share_of_atoms": 0.75, "formation_energy_eV_per_atom": -2.424, "structure_is_by_analogy": true}, {"formula": "SrO", "space_group": "Fm-3m", "share_of_atoms": 0.25, "formation_energy_eV_per_atom": -2.976, "structure_is_from": "the Materials Project"}], "energy_above_that_mixture_meV_per_atom": 78}, "notes_on_the_results": {"notes": ["In a separate calculation of its elastic constants at 0 K, a strain lowered the structure's energy, so it came out mechanically unstable. These values are for it undistorted.", "Through its 7 O, Sr1 shares faces with 2 Sr, edges with 4 Sr, and corners with 2 Sr and 5 S. Through its 9 O, Sr2 shares faces with 2 Sr, edges with 6 Sr and 3 S, and corners with 2 Sr and 1 S. Through its 4 O, S shares edges with 3 Sr, and corners with 6 Sr.", "The SrSO₄ in the mixture lies 2 meV per atom below a measured form, which is in space group Pnma (COD 9004483).", "No moments survive from a start with parallel spins.", "The band gap is indirect, from the zone-boundary point k = (1, 0, −0.5) to Γ. The least direct gap lies at Γ. Here k is in the reciprocal axes of the conventional cell."]}, "run_times": {"relaxation_and_ground_state": ["The learned potential PET-MAD, first guess at the structure, which DFT may not use (16 atoms): 15 s on 4 vCPUs (AMD EPYC).", "r²SCAN single point (16 atoms, 48 k-points, spin-polarised): 14 s on 4 vCPUs (AMD EPYC).", "r²SCAN single point (16 atoms, 200 k-points): 10 s on 16 vCPUs (AMD EPYC).", "r²SCAN relaxation (16 atoms, 48 k-points, 6 steps): 8 s on 16 vCPUs (AMD EPYC).", "r²SCAN single point with band energies (16 atoms, 48 k-points, bands at 90 k-points): 9 s on 16 vCPUs (AMD EPYC).", "r²SCAN single point with band energies (16 atoms, 48 k-points, bands at 40 k-points): 19 s on 4 vCPUs (AMD EPYC).", "Together these used 10 vCPU-minutes."]}}